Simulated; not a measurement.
{"formula": "BaNiPdSn2", "space_group": "I-4m2", "property": "electric field gradients and quadrupole couplings", "method": {"name": "r²SCAN", "program": "our DFT code", "known_error": "In our tests on 74 crystals, 83 quadrupole couplings of various elements lay typically 10% from the measured ones, and within 25% four times in five, though small ones can be far off."}, "notes": ["The gradients are for atoms at rest. Vzz is the tensor's principal value of largest size. A coupling is the size of eQVzz/h, for the isotope's tabulated quadrupole moment Q (Stone, IAEA, INDC(NDS)-0833, 2021).", "Spin–orbit coupling is left out, which can move the gradients at and beside Sn. In our tests it moved some heavy elements' by next to nothing, and Bi's in Bi₂Se₃ by over half.", "The gradient at Pd is what is left of large parts that cancel. In our repeats of gradients over 0.3 × 10²¹ V/m² that passed our other checks, our DFT code's and VASP's sizes differed by over a quarter at 3 of 36 sites of Pd and 12 of 55 of Pt."], "caution": "Some of these results are doubtful; see the notes after them.", "structure": {"cell": {"a": 4.685, "c": 11.145}, "sites": [["Ba", "2a", 0, 0, 0], ["Ni", "2c", 0, 0.5, 0.25], ["Pd", "2d", 0, 0.5, 0.75], ["Sn", "4e", 0, 0, 0.3535]], "relaxed_in": "r²SCAN", "starting_structure": "a calculated one from the Alexandria database"}, "values": {"sites": {"Ba": {"Vzz_1e21_V_per_m2": -5.73, "asymmetry": 0.0, "Vzz_axis": "along c (towards a neighbouring Sn)", "isotope": "137Ba", "quadrupole_coupling_size_MHz": 32.7, "highest_NQR_line_MHz": 16.3}, "Ni": {"Vzz_1e21_V_per_m2": null}, "Pd": {"Vzz_1e21_V_per_m2": 3.37, "asymmetry": 0.0, "isotope": "105Pd", "quadrupole_coupling_size_MHz": 53.7, "highest_NQR_line_MHz": 16.1}, "Sn": {"Vzz_1e21_V_per_m2": 13.2, "asymmetry": 0.2}}}, "ground_state": {"method": "r²SCAN", "program": "our DFT code", "energy_above_hull_meV_per_atom": 70, "magnetic_order": "none"}, "notes_on_the_results": {"notes": ["In 10²¹ V/m², Vzz comes out as −0.09 (asymmetry 0.00) at Ni. That isn't given as a value, since it changes much with the k-points.", "At Pd and Sn, a coarser mesh of k-points may change the gradient by up to a quarter, or by 0.04 × 10²¹ V/m² where it is small."]}, "run_times": {"this_property": ["Our DFT code, r²SCAN single point with electric field gradients (5 atoms, 3,888 k-points): 22 s on 16 vCPUs (AMD EPYC).", "Our DFT code, r²SCAN single point with electric field gradients (5 atoms, 1,600 k-points): 30 s on 4 vCPUs (AMD EPYC).", "Together these used 7.9 vCPU-minutes."]}}